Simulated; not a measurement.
{"formula": "Sr2PtO3", "space_group": "Immm", "property": "effective masses", "method": {"name": "r²SCAN without spin–orbit coupling or phonons, as the bare bands' conductivity masses, averaged over each edge's carriers at 300 K", "program": "The DFT code and BoltzTraP2 26.3.1"}, "notes": ["A carrier's mass is the harmonic mean over directions.", "The distance to the next band is the least at one k-point, among the states within 0.1 eV of the edge.", "Spin–orbit coupling on its heavy atoms can change the masses markedly.", "Values are capped at 50 mₑ. A heavier mass is only rough, and the interpolation's noise can make it far too light.", "Coordinates of k are in the reciprocal axes of the conventional cell."], "caution": "Some of these results are doubtful; see the notes after them.", "structure": {"cell": {"a": 3.579, "b": 4.001, "c": 12.78}, "sites": [["Sr", "4i", 0, 0, 0.3532], ["Pt", "2a", 0, 0, 0], ["O", "2d", 0.5, 0, 0.5], ["O", "4i", 0, 0, 0.1611]], "relaxed_in": "r²SCAN", "starting_structure": "a calculated one, made by putting other elements into a structure from the Materials Project or the Crystallography Open Database and relaxing it with the learned potential PET-OMat"}, "values": {"electron_mass_mₑ": 0.42, "electron_masses_by_direction_mₑ": {"along b": 0.14, "along a": 8.4, "along c": "over 50"}, "electron_density_of_states_mass_mₑ": 3.4, "effective_density_of_conduction_states_at_300_K_per_cm3": 1.6e+20, "conduction_bottom_at": "Γ", "distance_to_the_next_conduction_band_eV": 2.24, "hole_mass_mₑ": 1.6, "hole_masses_by_direction_mₑ": {"along b": 0.6, "along a": 4.2, "along c": "over 50"}, "hole_density_of_states_mass_mₑ": 5.1, "effective_density_of_valence_states_at_300_K_per_cm3": 2.9e+20, "valence_top_at": "zone-boundary point k = (0.5, 0.5, 0)", "distance_to_the_next_valence_band_eV": 0.08}, "ground_state": {"method": "r²SCAN", "program": "dft", "energy_above_hull_meV_per_atom": 22, "magnetic_order": "none"}, "notes_on_the_results": {"notes": ["Electrons, whose edge lies at Γ: 0.14 mₑ along b, 8.37 along a and 160 along c, with a harmonic mean of 0.42. Their density-of-states mass, with all bands and valleys, is 3.39 mₑ. At the edge's own wavevector, the next band lies 2.31 eV higher. Among the states within 0.1 eV of the edge, that vertical distance falls to about 2.24 eV.", "Holes, whose edge lies at the zone-boundary point k = (0.5, 0.5, 0): 0.60 mₑ along b, 4.19 along a and 52 along c, with a harmonic mean of 1.57. Their density-of-states mass, with all bands and valleys, is 5.11 mₑ. At the edge's own wavevector, the next band lies 0.23 eV lower. Among the states within 0.1 eV of the edge, that vertical distance falls to about 0.08 eV.", "HSE06 puts the conduction bottom at zone-boundary point k = (0, 0, 1), so the electrons' masses may differ from these.", "HSE06 puts the valence top at zone-boundary point k = (0, 0.5, 0.5), so the holes' masses may differ from these.", "The gap of these bands, 0.72 eV, is well under HSE06's with spin–orbit coupling, 1.99, so a light band's mass is probably too light.", "The remaining notes are on the crystal's structure and ground state.", "The crystal's relaxation began in space group Imm2 with 6 atoms in the primitive cell, and ended within 0.03 Å of the higher symmetry of space group Immm.", "In our tests on compounds of Rh, Ir, Pd, Pt or Au with oxygen or a halogen, so narrow a gap in r²SCAN was typically 45 to 65% narrower than HSE06's, which may itself be too wide."], "on_the_method": {"known_error": "These bands' gap is far from HSE06's, which our tests don't cover, and a light band's mass can then be off by a factor of two or more."}}, "run_times": {"this_property": ["r²SCAN single point with band energies, 5 runs (6 atoms, 243 k-points): from 13 s (bands at 110 k-points) to 33 s (bands at 289 k-points) on 4 vCPUs (AMD EPYC), summing to 96 s.", "BoltzTraP2, band interpolation and Boltzmann transport (6 atoms, 3 bands, 610 irreducible k-points): 6 s on 4 vCPUs (AMD EPYC).", "Together these used 6.8 vCPU-minutes."]}}